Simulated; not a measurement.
{"formula": "Mg(OH)2", "space_group": "P-3m1", "property": "the electronic and static permittivities, Born charges and optical vibrations at Γ", "method": {"name": "the dielectric response, starting from the crystal as relaxed in revPBE+D3", "program": "our DFT code", "run_in": "revPBE+D3", "as_run": ["Our DFT code calculated the response to a field and the vibrations at Γ by perturbation theory in revPBE+D3, for the relaxed crystal."], "by_quantity": ["birefringence: revPBE+D3, of the electrons alone, at long wavelengths; in size", "refractive index: revPBE+D3, of the electrons alone, at long wavelengths"], "in_general": "Perturbation theory gives the electronic permittivity and, except in most magnets, the Born charges. Where it can't take the ground state's functional, another stands in. Harmonic vibrations give the ions' part. Against measurements, r²SCAN's electronic permittivity was typically 5% off (HSE06's 2%), at worst 31% high or 66% low, and the top frequency 3%. Across 120 crystals, r²SCAN's static permittivity was typically 4% off below 20, and 21% above. Our DFT code gives the electrons' response and force constants. A repeat uses VASP. Our own scripts take slopes where runs give only forces or Berry phases, impose symmetry and sum rules, find the modes, and apply Gonze and Lee's formulas."}, "notes": ["Our DFT code calculated the response to a field and the vibrations at Γ by perturbation theory in revPBE+D3, for the relaxed crystal."], "values": {"electronic_permittivity": 2.64, "static_permittivity": 7.8, "refractive_index": 1.626, "birefringence": 0.011, "lowest_optical_vibration_at_Γ_in_cm⁻¹": 285, "highest_vibration_at_Γ_without_the_longitudinal_shift_in_cm⁻¹": 3745, "highest_vibration_at_Γ_with_the_longitudinal_shift_in_cm⁻¹": 3767}, "structure": {"cell": {"a": 3.162, "c": 4.562}, "sites": [["Mg", "1a", 0, 0, 0], ["O", "2d", "1/3", "2/3", 0.2287], ["H", "2d", "1/3", "2/3", 0.4406]], "relaxed_in": "revPBE+D3", "starting_structure": "a measured one from the Crystallography Open Database"}, "notes_on_the_results": {"notes": ["Electronic permittivity ε∞, with the ions held: 2.66 in the plane of a and b and 2.62 along c, with a mean of 2.64. Well below the gap and above the vibrations, the mean gives a refractive index of 1.626, and the birefringence is 0.011, with the lower index for a field along c.", "Born charges in e, as means over directions: Mg +2.05, O −1.43, H +0.41.", "Static permittivity, with the ions free and the cell held: 9.49 in the plane of a and b and 4.29 along c, with a mean of 7.76. Of the 5.12 that the ions add to the mean, 2.60 comes from the vibration at 404 cm⁻¹ (kinetic energy 95% H), 1.95 from that at 366 cm⁻¹ (58% Mg and 40% O) and 0.55 from that at 471 cm⁻¹ (58% Mg and 40% O). The polar vibrations' mean frequency, weighted by what each adds and taken over inverse squares, is 394 cm⁻¹.", "Optical vibrations at Γ, without the longitudinal shift, in cm⁻¹: 285 (×2), 366* (×2), 404* (×2), 464, 471*, 859 (×2), 3691, 3745*. Those marked * are infrared-active. The lowest one's kinetic energy is 99% O, and the highest one's 94% H. With the field that a long polar wave brings, the highest frequency in any direction is 3767 cm⁻¹."]}, "run_times": {"this_calculation": ["Our DFT code, revPBE+D3 DFPT Γ-point phonons, permittivity and Born charges with their ground state (5 atoms, 245 k-points, 384-point k-mesh for the field's response in a reduced basis): 13 s on 4 vCPUs (Intel Xeon)."]}}